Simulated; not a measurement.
{"formula": "ZrAgInSn", "space_group": "Pmmm", "property": "optical response and colour of a metal", "method": {"name": "r²SCAN", "program": "dft", "known_error": "In our tests on 21 metals, its reflectance near 633 nm missed the measured one by 4 percentage points in the median, but by 19 to 28 in copper, TiN and AuAl₂, and in an earlier test by 38 in VN."}, "notes": ["The spectrum is that of independent particles, without local fields or spin–orbit coupling. The free electrons' damping isn't calculated, but taken as 0.1 eV. The transitions between bands are smeared by 0.1 eV, and their lifetimes, which would smooth peaks and dips, are left out.", "A reflectance is a flat surface's at normal incidence, and the colour is that of its mirror reflection in daylight. They and ε are means over polarisations. The film is free-standing and has that mean ε, and the sunlight is AM1.5G. The sphere is far smaller than the wavelength, and a value for a range is a mean over photon energy.", "r²SCAN puts the filled d bands of Ag too high, so any transitions from them begin too low, in a true metal by some tenths of an eV.", "The lowest plasmon is taken as the first energy at which ε₁ rises through zero with an ε₂ under 2, or under 5 if that zero is sharp. The strongest peak of energy loss can lie far higher. Over 8 eV ε₁ often grazes zero, so the plasmon can be many eV wide, and another zero could have counted. Its energy hasn't been tested against measurement."], "structure": {"cell": {"a": 4.177, "b": 4.398, "c": 4.568}, "sites": [["Zr", "1a", 0, 0, 0], ["Ag", "1g", 0, 0.5, 0.5], ["In", "1d", 0.5, 0, 0.5], ["Sn", "1f", 0.5, 0.5, 0]], "relaxed_in": "r²SCAN", "starting_structure": "a calculated one from the Alexandria database"}, "values": {"unscreened_plasma_energy_of_free_electrons_eV": 5.17, "least_unscreened_plasma_energy_over_polarisations_eV": 4.75, "polarisation_of_plasmon_and_onset": "along a", "lowest_plasmon_eV": 13.22, "interband_onset_eV": null, "reflectance_percent": {"450 nm": 54, "550 nm": 55, "633 nm": 56, "650 nm": 56}, "permittivity_at_633_nm": {"ε1": 3.9, "ε2": 26}, "interband_ε2": {"0.5 eV": 35, "0.75 eV": 24, "1 eV": 17, "1.25 eV": 15, "1.5 eV": 19, "2 eV": 25, "3 eV": 14, "5 eV": 12}, "colour_CIELAB": {"L*": 79, "a*": 0, "b*": 1, "C*": 1}, "sunlight_absorbed_by_an_opaque_piece_percent": 43, "daylight_through_a_10_nm_film_percent": 19, "width_of_hyperbolic_range_eV": 0.0, "absorption_of_a_small_sphere_in_water_um2_per_um3": {"400 to 700 nm": 14, "700 to 1350 nm": 6.1}, "mean_interband_ε2_from_800_to_2500_nm": 20}, "ground_state": {"method": "r²SCAN", "program": "dft", "energy_above_hull_meV_per_atom": 52, "magnetic_order": "none"}, "notes_on_the_results": {"notes": ["The free electrons' plasma energy is 5.17 eV (5.8 along a, 4.9 along b and 4.8 along c). The plasmon is given for light polarised along a, where the crystal conducts best. That polarisation's ε₁ first rises through zero at 1.50 eV, but with an ε₂ of 16 that is too damped to count as a plasmon. The lowest zero that is sharp, or has little loss, is the plasmon at 13.22 eV.", "Up to 8 eV, the mean ε₂ of the transitions between bands has a local peak of 26 at 1.9 eV. For light polarised along a, the ε₂ of the transitions between bands is already over 1 at 0.3 eV, the lowest energy that is looked at, so no onset is given. A clear window, in which it stays under 1 just above the plasmon, is looked for only where the plasmon lies under 5 eV.", "At 633 nm, depending on the polarisation, it reflects 53% along a, 57% along b and 58% along c, a contrast of 5 points.", "The absorption of a small sphere of it in water has no strong, clear peak between 0.5 and 5 eV, but rises to 47 μm² per μm³ by 5 eV. The sphere's plasmon needs ε₁ near −3.5 and a small ε₂.", "From 2.73 eV to 3.89 eV, ε₁ is negative for one polarisation and positive for another, and that is the widest of several such stretches. But to count as hyperbolic it has to be larger in size than ε₂ in both, and no such range is 0.05 eV wide. Within that stretch it comes nearest at 3.29 eV, where ε is 1.6 + 13i along a, −0.64 + 15i along b and −3.8 + 13i along c."]}, "run_times": {"this_property": ["r²SCAN single point with independent-particle optics (4 atoms, 686 k-points, 60 bands, k·p interpolation between the k-points): 50 s on 4 vCPUs (AMD EPYC)."]}}